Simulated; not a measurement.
{"formula": "PdSiS3", "space_group": "C2/m", "property": "lattice thermal conductivity", "of": {"temperature_K": 300}, "method": {"name": "the phonons' Boltzmann equation with three-phonon, four-phonon and isotope scattering, and wave-like tunnelling between branches, on forces from r²SCAN+rVV10", "program": "The DFT code, phono3py 4.13 and FourPhonon 1.3, with our own scripts for the force constants", "known_error": "In our test of r²SCAN+rVV10 near 300 K on 14 crystals of layers or chains, and none of molecules, it was typically a factor of 1.4 from the measured value, and mostly too high."}, "notes": ["The conductivity is a mean over directions, for the perfect lattice as it is at 0 K, whether or not that survives to this temperature.", "The force constants were fitted to the forces in 142 randomly displaced supercells, with Born charges found by perturbation theory with r²SCAN.", "Across weak bonds the value is the least sure: in three layered crystals, other random supercells moved it by 11 to 24%, and the ratio of the best direction to the worst by up to 37%.", "The strongest bonds set the cubic forces' share, which says little of a loosely held atom.", "The carriers' medians are weighted by the heat that each mode carries, and that of the free path needn't be the product of the other two. These medians follow whichever modes still carry the heat, so more scattering can raise them.", "The carriers' speed along a direction is only its part that way, and the figures that name no direction are of the mean.", "Branches are counted from the lowest at each wavevector.", "The phonons' mesh has 1,190 wavevectors, and a listed mode's share of the heat is that of all its equivalent wavevectors together. The modes nearest Γ also stand for the longer waves that the mesh misses, so their shares, and those of the lowest frequencies, depend on the mesh.", "Tunnelling between branches is in the conductivity, and is left out of the shares of the heat and of the medians.", "The grains' walls are taken to scatter every phonon. The values by axis within one grain include tunnelling.", "The crystal is taken as perfectly ordered, and any mixing of its elements on one kind of site, as in a solid solution, would usually lower the conductivity, and greatly if their masses differ widely.", "An element's sites are numbered in the order in which the structure lists them.", "Wavevectors q are in the reciprocal axes of the conventional cell.", "The remaining notes are on the crystal's structure and ground state.", "The gap in r²SCAN+rVV10 is typically 20 to 30% too narrow, by our tests."], "values": {"conductivity_W_per_m_K": 19, "conductivity_by_axis_W_per_m_K": {"a": 1.4, "b": 53, "c": 1.9}, "principal_conductivities_W_per_m_K": [1.4, 2.0, 53], "isotopically_pure_conductivity_W_per_m_K": 20, "conductivity_in_100_nm_grains_W_per_m_K": 11, "conductivity_by_axis_within_one_100_nm_grain_W_per_m_K": {"a": 0.83, "b": 30, "c": 1.2}, "frequency_below_which_heat_is_carried_in_100_nm_grains_cm-1": {"50%": 93, "90%": 196}, "percent_of_heat_by_the_lowest_three_branches_in_100_nm_grains": 40, "lattice_thermal_diffusivity_mm2_per_s": 11, "isochoric_heat_capacity_MJ_per_m3_K": 1.69, "heat_carriers": {"median_free_path_nm": 66, "median_speed_km_per_s": 3.0, "median_lifetime_ps": 19, "percent_of_heat_capacity_that_carries_half_the_heat": 3.7}, "heat_carriers_along_the_best_direction": {"median_speed_km_per_s": 3.2, "median_lifetime_ps": 18, "percent_of_heat_capacity_that_carries_half_the_heat": 3.5}, "heat_carriers_along_the_worst_direction": {"median_speed_km_per_s": 1.0, "median_lifetime_ps": 26, "percent_of_heat_capacity_that_carries_half_the_heat": 0.32}, "frequency_below_which_heat_is_carried_cm-1": {"50%": 76, "90%": 192}, "percent_of_heat_by_frequency_cm-1": {"0 to 50": 32, "50 to 75": 18, "75 to 100": 16, "100 to 125": 9, "125 to 150": 9, "150 to 175": 5, "175 to 200": 5, "200 to 225": 3, "over 225": 4}, "percent_of_heat_by_branch": {"1": 12, "2": 21, "3": 18, "4": 10, "5": 6, "6": 5, "7 to 30": 28}, "modes_that_carry_the_most_heat": [{"branch": 3, "at": "q = (1/5, 1/17, 0)", "equivalent_wavevectors": 4, "frequency_cm-1": 37, "speed_km_per_s": 5.7, "lifetime_ps": 92, "percent_of_heat": 2.2}, {"branch": 3, "at": "q = (0, 1/17, 0)", "equivalent_wavevectors": 2, "frequency_cm-1": 36, "speed_km_per_s": 5.8, "lifetime_ps": 120, "percent_of_heat": 2.0}, {"branch": 3, "at": "q = (1/5, 1/17, −1/7)", "equivalent_wavevectors": 4, "frequency_cm-1": 38, "speed_km_per_s": 5.5, "lifetime_ps": 65, "percent_of_heat": 1.4}, {"branch": 3, "at": "q = (0, 1/17, 1/7)", "equivalent_wavevectors": 4, "frequency_cm-1": 38, "speed_km_per_s": 5.4, "lifetime_ps": 56, "percent_of_heat": 1.2}, {"branch": 3, "at": "q = (2/5, 1/17, −1/7)", "equivalent_wavevectors": 4, "frequency_cm-1": 38, "speed_km_per_s": 5.2, "lifetime_ps": 52, "percent_of_heat": 0.8}, {"branch": 3, "at": "q = (2/5, 1/17, 0)", "equivalent_wavevectors": 4, "frequency_cm-1": 39, "speed_km_per_s": 5.1, "lifetime_ps": 53, "percent_of_heat": 0.8}, {"branch": 3, "at": "q = (1/5, 1/17, 1/7)", "equivalent_wavevectors": 4, "frequency_cm-1": 40, "speed_km_per_s": 5.0, "lifetime_ps": 41, "percent_of_heat": 0.6}, {"branch": 2, "at": "q = (4/5, 1/17, 0)", "equivalent_wavevectors": 4, "frequency_cm-1": 40, "speed_km_per_s": 4.6, "lifetime_ps": 42, "percent_of_heat": 0.5}], "heat_capacity_weighted_anharmonic_linewidth_percent_of_frequency": 0.6, "cubic_forces_at_classical_thermal_displacements_percent_of_harmonic": 16, "four_phonon_percent_of_heat_carrying_phonons_scattering": 11, "tunnelling_percent_of_conductivity": 1}, "structure": {"cell": {"a": 14.015, "b": 3.403, "c": 9.081, "beta": 106.8}, "sites": [["Pd", "4i", 0.1103, 0, 0.4735], ["Si", "4i", 0.4153, 0, 0.196], ["S", "4i", 0.1262, 0, 0.9548], ["S", "4i", 0.3251, 0, 0.3495], ["S", "4i", 0.4264, 0, 0.71]], "relaxed_in": "r²SCAN+rVV10", "starting_structure": "a calculated one, made by putting other elements into a structure from the Materials Project or the Crystallography Open Database and relaxing it with the learned potential PET-OMat"}, "ground_state": {"method": "r²SCAN+rVV10", "program": "dft", "energy_above_hull_meV_per_atom": 16, "magnetic_order": "none"}, "notes_on_the_results": {"notes": ["The direction of the lowest principal value lies 5° from a.", "The conductivity would be 20% higher without four-phonon scattering, and 24% lower in the relaxation-time approximation.", "Our own correction for the longest sound waves, which phono3py's mesh samples poorly, gives 5% of the conductivity.", "By the fitted force constants, the lowest optical mode at Γ is 52 cm⁻¹, with 55% of its kinetic energy on Pd and 45% on S (18% on S3 and 17% on S2); and the lowest mode of the waves that double the cell, at the zone-boundary point q = (1, 0, 0), is 21 cm⁻¹, moving the atoms mostly along c, with 47% of its kinetic energy on Pd, 41% on S (14% on S1 and 14% on S3) and 12% on Si. Under 40 cm⁻¹ the fit can be off by tens of cm⁻¹, and can hide a weak instability. A mode can be low because its atoms are heavy, so these shares needn't show which atom is held most loosely.", "A separate calculation of its harmonic spectrum, by frozen waves, found no imaginary mode at its own wavevectors."]}, "run_times": {"this_property": ["Drawing of randomly displaced supercells: 2 s on 4 vCPUs (AMD EPYC).", "r²SCAN+rVV10 single point, 128 runs: from 5 s (30 atoms, 10 k-points) to 26 s (50 atoms, 24 k-points) on 16 vCPUs (AMD EPYC), summing to 23 min.", "r²SCAN+rVV10 single point, 18 runs (30 atoms, 2×2×2 k-mesh): 16 to 18 s each on 4 vCPUs (AMD EPYC), summing to 5.0 min.", "r²SCAN DFPT permittivity and Born charges with their ground state (10 atoms, 81 k-points, further k-points of its own for the field's response): 18 s on 16 vCPUs (AMD EPYC).", "phono3py and FourPhonon, phonon Boltzmann transport with three-phonon scattering and randomly sampled four-phonon processes, after a fit of force constants to given forces (10 atoms, 1,190 three-phonon q-points): 10 min on 16 vCPUs (AMD EPYC).", "Together these used 9.1 vCPU-hours."]}}